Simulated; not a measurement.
{"formula": "V2Ir2GeSi", "space_group": "Pm", "property": "orbital make-up of the electronic states", "method": {"name": "r²SCAN, with Löwdin's projections of the states", "program": "our DFT code", "known_error": "In our tests on 61 crystals, our DFT code and VASP agreed within 0.05 eV on a centre and 1 point on a share nine times in ten, but another choice of orbitals often changes a share by 10 to 60% of itself, and typically moves a centre by 0.1 eV, or by 0.3 for an early metal's d and 0.7 for a metal's p."}, "notes": ["Our DFT code projects the states on free atoms' orbitals, made orthogonal by Löwdin's method, and our own script averages over energy, so counts and shares are approximate.", "A shell's centre is the mean energy of the middle 80% of its filled states, over all its element's atoms, and its marks are the means around their 10% and 90% points. Its count includes its share of the bonds, so a formally empty shell has one too.", "Energies are from the valence-band top, and states are counted down to −12 eV, or −17 for V 3d, Ge 4s, Ge 4p and Si 3p. A shell may have gaps between its marks, so its centre is a mean and needn't be a level. Weight in a distant band can pull a mark far out, and the centre too.", "The shares of the highest filled and the lowest empty state are means over any states that are degenerate with them. Those within 0.3 eV can differ, since a flatter band nearby can outweigh that state.", "The rest of the states lies in shells that aren't named, such as most elements' outer s, or in no orbital, as between the atoms. Most metals' empty p shells aren't projected on, so their neighbours' counts and shares take in part of that weight.", "These states are calculated without spin–orbit coupling, which would split Ir 5d.", "The remaining notes are on the crystal's structure and ground state.", "In an intermetallic compound, boride, carbide or silicide of a transition metal, the gap in r²SCAN can be too wide as well as too narrow."], "structure": {"cell": {"a": 9.967, "b": 4.066, "c": 9.972, "beta": 109.44}, "sites": [["V", "1a", 0, 0, 0], ["V", "1a", 0.2478, 0, 0.7504], ["V", "1a", 0.4976, 0, 0.4963], ["V", "1a", 0.7503, 0, 0.2491], ["V", "1b", 0.124, 0.5, 0.3727], ["V", "1b", 0.3738, 0.5, 0.1236], ["V", "1b", 0.6251, 0.5, 0.875], ["V", "1b", 0.8726, 0.5, 0.6241], ["Ir", "1a", 0.0011, 0, 0.2465], ["Ir", "1a", 0.246, 0, 0.9994], ["Ir", "1a", 0.499, 0, 0.7491], ["Ir", "1a", 0.7437, 0, 0.4947], ["Ir", "1b", 0.1223, 0.5, 0.6287], ["Ir", "1b", 0.3727, 0.5, 0.3681], ["Ir", "1b", 0.6294, 0.5, 0.1278], ["Ir", "1b", 0.8776, 0.5, 0.8779], ["Ge", "1a", 0.4995, 0, 0.0001], ["Ge", "1a", 0.7495, 0, 0.749], ["Ge", "1a", 0.9978, 0, 0.4983], ["Ge", "1b", 0.3723, 0.5, 0.622], ["Si", "1a", 0.249, 0, 0.2478], ["Si", "1b", 0.1239, 0.5, 0.8756], ["Si", "1b", 0.6232, 0.5, 0.3726], ["Si", "1b", 0.8759, 0.5, 0.1248]], "relaxed_in": "r²SCAN", "starting_structure": "a calculated one from the Open Quantum Materials Database"}, "values": {"filled_shells": {"V 3d": {"electrons_per_atom": 3.8, "centre_eV": -1.75, "lower_mark_eV": -4.7, "upper_mark_eV": -0.4}, "Ir 5d": {"electrons_per_atom": 8.0, "centre_eV": -3.49, "lower_mark_eV": -5.3, "upper_mark_eV": -1.8}, "Ge 4s": {"electrons_per_atom": 1.4, "centre_eV": -9.06, "lower_mark_eV": -10.3, "upper_mark_eV": -3.5}, "Ge 4p": {"electrons_per_atom": 3.1, "centre_eV": -3.36, "lower_mark_eV": -5.6, "upper_mark_eV": -0.5}, "Si 3p": {"electrons_per_atom": 3.0, "centre_eV": -3.39, "lower_mark_eV": -5.6, "upper_mark_eV": -0.5}}, "shares_within_0.3_eV_of_the_valence_band_top_percent": {"V 3d": 48, "Ir 5d": 23, "Si 3p": 11, "Ge 4p": 11, "the rest": 7}, "shares_within_0.3_eV_of_the_conduction_band_bottom_percent": {"V 3d": 91, "Ir 5d": 2, "Si 3p": 2, "Ge 4p": 2, "the rest": 3}, "shares_of_the_highest_filled_state_percent": {"V 3d": 48, "Ir 5d": 30, "Si 3p": 12, "Ge 4p": 3, "the rest": 8}, "shares_of_the_lowest_empty_state_percent": {"V 3d": 97, "the rest": 2}}, "ground_state": {"method": "r²SCAN", "program": "our DFT code", "energy_above_hull_meV_per_atom": 30, "magnetic_order": "none"}, "run_times": {"this_property": ["Our DFT code, r²SCAN single point with density of states (24 atoms, 63 k-points, 504-point k-mesh for the density of states): 2.3 min on 16 vCPUs (AMD EPYC)."]}}